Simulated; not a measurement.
{"formula": "RbEuPS4", "space_group": "P2_1/m", "property": "refractive index and optical absorption", "method": {"name": "r²SCAN+rVV10 by independent particles, moved to HSE06's gap, without excitons, local fields, phonons or spin–orbit coupling", "program": "dft", "known_error": "We have no test on magnets, and in our tests on 54 other crystals with direct gaps over 1.2 eV, it missed the refractive index measured below the gap by 3% on average."}, "notes": ["The onsets share the error of HSE06's gap. In our tests on three rock-salt chalcogenides of divalent europium, HSE06's gap was 1 to 1.5 eV narrower than the measured one, and we have no test on its other compounds.", "Coordinates of k are in the reciprocal axes of the conventional cell.", "The remaining notes are on the crystal's structure and ground state.", "r²SCAN can make the volume of a compound of divalent Eu 5% too small.", "r²SCAN puts europium's filled 4f states too high, so the real gap may be much wider than r²SCAN's.", "r²SCAN+rVV10 can choose the wrong magnetic order, or give one to a crystal that really has none."], "caution": "The crystal's structure or ground state is in some doubt; see the notes after the results.", "values": {"refractive_index_at_long_wavelengths": 2.08, "electronic_permittivity": 4.34, "refractive_index_at_589_nm": 2.21, "refractive_index_at_589_nm_by_polarisation": {"at 34° from c": 2.13, "at 15° from a": 2.24, "along b": 2.26}, "birefringence_at_long_wavelengths": 0.082, "birefringence_at_589_nm": 0.139, "abbe_number": null, "onset_of_direct_absorption_at_1_per_μm_eV": 2.33, "onset_above_band_gap_eV": 0.19, "onset_of_direct_absorption_at_10_per_μm_eV": 2.86, "direct_absorption_at_589_nm_per_μm": 0, "efficiency_of_an_ideal_solar_cell_0.5_μm_thick_by_direct_absorption_percent": 14.8}, "structure": {"cell": {"a": 6.363, "b": 6.645, "c": 9.046, "beta": 108.97}, "sites": [["Rb", "2e", 0.1976, 0.25, 0.4211], ["Eu", "2e", 0.281, 0.25, 0.9618], ["P", "2e", 0.6898, 0.25, 0.805], ["S", "2e", 0.8612, 0.25, 0.041], ["S", "2e", 0.8964, 0.25, 0.6746], ["S", "4f", 0.5127, 0.5026, 0.2398]], "relaxed_in": "r²SCAN+rVV10", "starting_structure": "a calculated one from the Open Quantum Materials Database"}, "ground_state": {"method": "r²SCAN+rVV10", "program": "dft", "energy_above_hull_meV_per_atom": 0, "magnetic_order": "ferromagnetic", "kind_of_order_is_decided_in_this_method": false}, "notes_on_the_results": {"notes": ["Every transition is moved up by 1.73 eV, which makes the least direct gap 2.16 eV, as in HSE06. That is also its band gap, to within 0.02 eV.", "The transition across r²SCAN+rVV10's least direct gap, at the zone-boundary point k = (0.5, 0, 0), is forbidden or nearly so: its Kane energy 2|p|²/m is under 0.01 eV. No transition at that point up to 3.0 eV higher has a mean Kane energy of 1 eV.", "The polarisations' onsets lie close together: their spread, from where one reaches 1 per μm to where all do, is 0.04 eV.", "Up to 9 eV, the mean ε₂, smoothed by 0.1 eV, has peaks of 1.4 at 2.8 eV, 0.97 at 3.4 eV, 0.71 at 4.2 eV and 6.5 at 8.6 eV.", "The mean index rises by 0.1517 from 656 to 486 nm, for an Abbe number of 8.0, which doesn't count, since the crystal absorbs at or near those wavelengths.", "Sunlight (AM1.5G) offers 11.7 mA/cm² above the band gap of 2.14 eV, of which a film 500 nm thick on a mirror, with no reflection at its front, absorbs 8.8. With only the radiative loss of a perfect absorber with that gap, a film's efficiency would be 14.8%. That is as uncertain as the absorption near the edge.", "The shift exceeds the gap that it corrects, so the strength of the absorption near the edge is uncertain. Where that absorption is strong, the index is uncertain too, even at long wavelengths. In a magnet one shift for all transitions is crude, and those within an ion's own shell, which colour many such crystals, are missing. Local fields, which are strong in a molecule or a molecular ion, would lower the index most along its bonds, and can halve the birefringence. r²SCAN+rVV10 misplaces the f levels of Eu, so the transitions from or to them are unreliable.", "The remaining notes are on the crystal's structure and ground state.", "The magnetic order is undecided, since the lowest states are too close to rank with confidence."]}, "run_times": {"this_property": ["HSE06 single point with band energies (14 atoms, 24 k-points, bands at 4 k-points, spin-polarised): 44 s on 16 vCPUs (Intel Xeon).", "r²SCAN+rVV10 single point with independent-particle optics (14 atoms, 120 k-points, 60-point k-mesh for the optics, 152 bands, k·p interpolation between the k-points, spin-polarised): 72 s on 16 vCPUs (Intel Xeon).", "r²SCAN+rVV10 single point with independent-particle optics (14 atoms, 120 k-points, 1 k-point for the optics, 42 empty bands, spin-polarised): 73 s on 16 vCPUs (Intel Xeon).", "Together these used 50 vCPU-minutes."]}}